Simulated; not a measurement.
{"formula": "La4TiO4Se4", "space_group": "C2/m", "property": "elastic stiffness", "method": {"name": "r²SCAN, from the stresses under strains of about 1% with the atoms relaxed, at 0 K", "program": "dft", "known_error": "In our tests of r²SCAN on semiconductors and insulators without moments, the bulk modulus was typically 6% from the measured one (167 crystals), and the shear modulus 4%, mostly too high (57)."}, "notes": ["The constants are the independent ones, in Voigt's notation, with x along a and y in the plane of a and b.", "The first three moduli are a polycrystal's, as Hill's means of Reuss's and Voigt's bounds, and they give the sound speeds and the Debye temperature. The hydrostatic bulk modulus is a single crystal's, in the limit of zero pressure. The minimum conductivity is Cahill's estimate of what vibrations alone would carry in the same solid fully disordered, at high temperature, and isn't the crystal's.", "An elastically stable crystal can still have unstable vibrations."], "values": {"bulk_modulus_GPa": 69.5, "shear_modulus_GPa": 36.8, "young_modulus_GPa": 93.9, "poisson_ratio": 0.27, "elastically_stable": true, "elastic_constants_GPa": {"C11": 103, "C12": 44.2, "C13": 45.7, "C22": 153, "C23": 36.3, "C33": 129, "C44": 40.5, "C55": 30.8, "C66": 32.6, "C15": 6.0, "C25": -1.7, "C35": 14.5, "C46": 2.4}, "density_g_per_cm3": 5.68, "hydrostatic_bulk_modulus_GPa": 68.2, "bulk_modulus_bounds_GPa": [68.2, 70.9], "shear_modulus_bounds_GPa": [35.6, 38.1], "universal_anisotropy_index": 0.39, "bulk_over_shear_modulus": 1.89, "young_moduli_along_x_y_z_GPa": [80.0, 131, 101], "linear_compressibilities_along_x_y_z_per_TPa": [6.18, 3.53, 4.96], "longitudinal_sound_speed_km_per_s": 4.57, "transverse_sound_speed_km_per_s": 2.55, "mean_sound_speed_km_per_s": 2.83, "debye_temperature_K": 301, "minimum_lattice_thermal_conductivity_W_per_m_K": 0.68}, "structure": {"cell": {"a": 16.536, "b": 3.924, "c": 10.017, "beta": 117.81}, "sites": [["La", "4i", 0.2245, 0, 0.3222], ["La", "4i", 0.4762, 0, 0.6724], ["Ti", "2a", 0, 0, 0], ["O", "4i", 0.0497, 0, 0.2126], ["O", "4i", 0.3176, 0, 0.5914], ["Se", "4i", 0.1154, 0, 0.6292], ["Se", "4i", 0.3854, 0, 0.9823]], "relaxed_in": "r²SCAN", "starting_structure": "a calculated one, made by putting other elements into a structure from the Materials Project or the Crystallography Open Database and relaxing it with the learned potential PET-OMat"}, "ground_state": {"method": "r²SCAN", "program": "dft", "energy_above_hull_meV_per_atom": 17, "magnetic_order": "none"}, "notes_on_the_results": {"notes": ["The remaining notes are on the crystal's structure and ground state.", "At its size, the gap in r²SCAN is typically 20 to 40% too narrow, by our tests, and can be under half the real one."]}, "run_times": {"this_property": ["r²SCAN relaxation in a fixed cell for the elastic constants, 9 runs (13 atoms, 192 k-points): from 29 s (5 steps) to 72 s (6 steps) on 16 vCPUs (AMD EPYC), summing to 7.3 min.", "r²SCAN single point for the elastic constants (13 atoms, 192 k-points): 14 s on 16 vCPUs (AMD EPYC).", "Together these used 2.0 vCPU-hours."]}}